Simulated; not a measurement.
{"formula": "LaMgZn2In", "space_group": "I-4m2", "property": "phonon-limited electrical resistivity", "method": {"name": "Harmonic phonons and their coupling to the electrons by linear response in r²SCAN, without spin–orbit coupling, and then the Boltzmann equation, whose result our own script scales to the converged plasma energy", "program": "dft", "known_error": "In our tests it gave 0.35 to 1.6 times the measured resistivities of 37 compounds, and typically 0.85 times."}, "notes": ["The mesh of phonons stands for a supercell 11 Å wide. The electrons' smearing of 0.4 eV, with which the phonons were calculated, can hide a weak charge-density wave. For the sums over the Fermi surface, the phonons and their coupling were interpolated onto a much denser mesh.", "The resistivity that is given without an axis is the inverse of the conductivity's mean over directions, the mean free path is a mean too, and the plasma energy a root mean square.", "In our tests on 20 superconductors, λ in r²SCAN was typically 1.5 times the value inferred from experiment."], "caution": "Some of these results are doubtful; see the notes after them.", "values": {"resistivity_300K_microohm_cm": 22, "resistivity_by_axis_300K_microohm_cm": {"a": 22, "c": 22}, "resistivity_rise_300K_percent_per_K": 0.35, "resistivity_77K_microohm_cm": 4.1, "resistivity_of_8nm_wire_along_best_of_three_axes_300K_microohm_cm": 36, "current_weighted_mean_free_path_300K_nm": 8.0, "drude_lifetime_300K_fs": 11, "electronic_thermal_conductivity_by_wiedemann_franz_300K_W_per_m_K": 34, "plasma_energy_eV": 4.5, "plasma_energy_by_axis_eV": {"a": 4.5, "c": 4.6}, "root_mean_square_fermi_speed_1e6_m_per_s": 0.62, "states_of_both_spins_at_fermi_level_per_eV_per_atom": 0.46, "electron_phonon_coupling_lambda": 0.36, "transport_electron_phonon_coupling": 0.38, "phonon_energy_below_which_half_of_the_transport_coupling_lies_meV": 12, "phonon_energy_below_which_half_of_the_resistivity_at_77K_lies_meV": 11}, "structure": {"cell": {"a": 4.429, "c": 11.463}, "sites": [["La", "2a", 0, 0, 0], ["Mg", "2c", 0, 0.5, 0.25], ["Zn", "4e", 0, 0, 0.3939], ["In", "2d", 0, 0.5, 0.75]], "relaxed_in": "r²SCAN", "starting_structure": "a calculated one from the Alexandria database"}, "ground_state": {"method": "r²SCAN", "program": "dft", "energy_above_hull_meV_per_atom": 0, "magnetic_order": "none"}, "notes_on_the_results": {"notes": ["In μΩ cm, the resistivity is 1207 times the transport coupling, λ_tr, over the square of the plasma energy in eV, times 0.97 for how fully 300 K excites the phonons, and times 1.01 for the rest: the current favours the states that scatter least, and the bands change within kT of the Fermi level. The rise with temperature and the value at 77 K are by Ziman's formula, which at 77 K lay 10 to 80% above the full Boltzmann equation in our tests.", "The wire is a square one along c, the best of three directions at right angles, whose walls scatter every electron diffusely. Wires in other directions may differ: in our two tests on cubic metals, they gave up to 7% more in NiAl, and about twice as much in ReO₃.", "The mean free path isn't scaled to the converged plasma energy, and its convergence with the mesh for the Fermi surface wasn't checked. With an eighth of the points on the mesh for the Fermi surface, the resistivity comes out within 1%, and the wire's differs by under 1%. The full mesh's density of states is within 3% of the converged one. The phonons' own mesh wasn't refined. The phonons were calculated directly at none of the wavevectors that would double the primitive cell, so an instability there could be missed."]}, "run_times": {"this_property": ["r²SCAN single point, 2 runs (5 atoms): 4 s (75 k-points) and 6 s (864 k-points) on 4 vCPUs (AMD EPYC).", "r²SCAN relaxation (5 atoms, 400 k-points, 2 steps): 6 s on 4 vCPUs (AMD EPYC).", "r²SCAN DFPT electron–phonon coupling with its ground state, Boltzmann resistivity and Eliashberg equations (5 atoms, 243 k-points, 9-point q-mesh, 4,608-point fine k- and q-mesh): 1.7 h on 16 vCPUs (Intel Xeon).", "Together these used 28 vCPU-hours."]}}